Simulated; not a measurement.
{"formula": "RuO2", "space_group": "P4_2/mnm", "property": "the optical frequencies, with the atoms that move in each", "method": {"name": "lattice dynamics at Γ, starting from the crystal as relaxed in RPBE", "program": "our DFT code", "run_in": "RPBE", "as_run": ["Our DFT code calculated the vibrations at Γ by perturbation theory in RPBE, for the relaxed crystal."], "in_general": "The harmonic frequencies at the zone centre of the primitive cell are calculated in the ground state's own method and magnetic order, for a metal or an insulator. They leave out the longitudinal shift, anharmonicity and the rest of the zone, so they can't show that a crystal is stable. Against 15 or more crystals' measurements, r²SCAN's and HSE06's highest frequency was typically 2 or 3% off, more if soft. Our DFT code gives the force constants, or VASP the forces on displaced atoms, from which our own scripts take them. The scripts impose the crystal's symmetry and the acoustic sum rule, and find the modes."}, "notes": ["Our DFT code calculated the vibrations at Γ by perturbation theory in RPBE, for the relaxed crystal."], "values": {"lowest_optical_vibration_at_Γ_in_cm⁻¹": 181, "highest_vibration_at_Γ_without_the_longitudinal_shift_in_cm⁻¹": 654}, "structure": {"cell": {"a": 4.563, "c": 3.131}, "sites": [["Ru", "2a", 0, 0, 0], ["O", "4f", 0.3055, 0.3055, 0]], "relaxed_in": "RPBE", "starting_structure": "a measured one from the Crystallography Open Database"}, "notes_on_the_results": {"notes": ["Optical vibrations at Γ in cm⁻¹, each with the element that has the largest share of its kinetic energy: 181 (94% Ru), 186 (100% O), 264 (×2, 97% Ru), 413 (×2, 83% O), 413 (100% O), 467 (×2, 100% O), 515 (76% O), 560 (94% O), 562 (100% O), 581 (×2, 91% O), 654 (100% O).", "Each element's frequency in cm⁻¹, if one of its atoms moved in every primitive cell, all in step, with the other atoms held, as a root mean square over sites and directions: Ru 248 and O 481. That leaves out the forces between an atom and its own copies, the nearest 3.1 Å away, so an atom that moved alone could be far faster. The root mean square of all the frequencies at Γ, with the three acoustic ones as zero, is 418 cm⁻¹."]}, "run_times": {"this_calculation": ["Our DFT code, RPBE DFPT Γ-point phonons with their ground state (6 atoms, 1,296 k-points): 27 s on 16 vCPUs (AMD EPYC)."]}}